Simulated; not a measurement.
{"formula": "InTi4Se8", "space_group": "F-43m", "property": "electric field gradients and quadrupole couplings", "method": {"name": "r²SCAN", "program": "dft", "known_error": "In our tests on 74 crystals, none a known magnet or with a U, 83 quadrupole couplings lay typically 10% from the measured ones, but small ones can be far off, and in four salts with nearly degenerate d orbitals Fe's Mössbauer splittings were mostly 1.6 to 3 times too large."}, "notes": ["The gradients are for atoms at rest. Vzz is the tensor's principal value of largest size. A coupling is the size of eQVzz/h, for the isotope's tabulated quadrupole moment Q (Stone, IAEA, INDC(NDS)-0833, 2021). A site's number counts its element's sites in the structure's order.", "Spin–orbit coupling is left out, which can move the gradients at and beside In. In our tests it moved some heavy elements' by next to nothing, and Bi's in Bi₂Se₃ by over half.", "The gradients are those of the magnetic state, whose order, uneven filling of the orbitals or slight distortion can give a site a gradient or an asymmetry that the structure's symmetry forbids. Where it makes a site's atoms differ, the largest is given. An NQR line leaves out the hyperfine field of that order, which would split it.", "The remaining notes are on the crystal's structure and ground state.", "r²SCAN can choose the wrong magnetic order, or give one to a crystal that really has none."], "caution": "The crystal's structure or ground state is in some doubt; see the notes after the results.", "structure": {"cell": {"a": 10.669}, "sites": [["In", "4a", 0, 0, 0], ["Ti", "16e", 0.3904, 0.3904, 0.3904], ["Se", "16e", 0.1392, 0.1392, 0.1392], ["Se", "16e", 0.6249, 0.6249, 0.6249]], "relaxed_in": "r²SCAN", "starting_structure": "a calculated one from the Alexandria database"}, "values": {"sites": {"In": {"Vzz_1e21_V_per_m2": 0.0}, "Ti": {"Vzz_1e21_V_per_m2": 1.42, "asymmetry": 0.03, "Vzz_axis": "along ⟨111⟩", "isotope": "49Ti", "quadrupole_coupling_size_MHz": 8.51, "highest_NQR_line_MHz": 1.82}, "Se1": {"Vzz_1e21_V_per_m2": 15.2, "asymmetry": 0.01}, "Se2": {"Vzz_1e21_V_per_m2": -0.77, "asymmetry": 0.09}}}, "ground_state": {"method": "r²SCAN", "program": "dft", "energy_above_hull_meV_per_atom": 6, "magnetic_order": "antiferromagnetic"}, "notes_on_the_results": {"notes": ["Among the atoms of Ti, Vzz lies along 4 different directions.", "The remaining notes are on the crystal's structure and ground state.", "Calculated moments can open a gap as narrow as this crystal's in one that is really a metal, as r²SCAN's do in TaSe₂, though a real gap may also be wider."]}, "run_times": {"this_property": ["r²SCAN single point with electric field gradients (26 atoms, 216 k-points, spin-polarised): 2.1 min on 16 vCPUs (Intel Xeon)."]}}